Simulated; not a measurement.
{"formula": "Sr2SnS5", "space_group": "P2_12_12", "property": "Mössbauer parameters", "of": {"nucleus": "119Sn"}, "method": {"name": "r²SCAN", "program": "dft", "known_error": "In our tests its isomer shifts missed 27 measured ones by 0.12 mm/s on average, and its splittings were typically a quarter off, and too large for tin(II)."}, "notes": ["The parameters are for atoms at rest. Velocities are for the γ ray of 23.87 keV. The splitting has the sign of eQVzz, for the excited level's tabulated quadrupole moment Q of −132 mb (Stone, IAEA, INDC(NDS)-0833, 2021). A site's number counts its element's sites in the structure's order.", "The isomer shift is against CaSnO₃ or SnO₂, from the density at the nucleus by a straight line that is fitted to the measured shifts of 27 sites. How well it ranks similar crystals hasn't been tested.", "Spin–orbit coupling is left out, which can move the gradients at and beside Sn. In our tests it moved some heavy elements' by next to nothing, and Bi's in Bi₂Se₃ by over half.", "The remaining notes are on the crystal's structure and ground state.", "The gap in r²SCAN is typically 20 to 30% too narrow, by our tests."], "caution": "The crystal's structure or ground state is in some doubt; see the notes after the results.", "values": {"sites": {"Sn1": {"isomer_shift_mm_per_s": 1.32, "quadrupole_splitting_mm_per_s": 1.54, "Vzz_1e21_V_per_m2": -18.4, "asymmetry": 0.21, "Vzz_axis": "towards a neighbouring S"}, "Sn2": {"isomer_shift_mm_per_s": 1.34, "quadrupole_splitting_mm_per_s": -1.06, "Vzz_1e21_V_per_m2": 12.7, "asymmetry": 0.23, "Vzz_axis": "at 70° to its shortest bond (to S)"}}, "mean_isomer_shift_mm_per_s": 1.33}, "structure": {"cell": {"a": 11.652, "b": 15.9, "c": 8.354}, "sites": [["Sr", "4c", 0.1143, 0.1775, 0.2452], ["Sr", "4c", 0.1193, 0.1787, 0.7462], ["Sr", "4c", 0.2449, 0.4299, 0.2539], ["Sr", "4c", 0.2499, 0.4273, 0.7546], ["Sn", "4c", 0.0542, 0.6066, 0.9884], ["Sn", "4c", 0.0895, 0.6708, 0.5103], ["S", "2a", 0, 0, 0.1324], ["S", "2a", 0, 0, 0.6419], ["S", "2b", 0, 0.5, 0.2077], ["S", "2b", 0, 0.5, 0.7776], ["S", "4c", 0.0543, 0.8983, 0.9954], ["S", "4c", 0.0558, 0.8996, 0.5007], ["S", "4c", 0.1182, 0.325, 0.5022], ["S", "4c", 0.1247, 0.733, 0.773], ["S", "4c", 0.1277, 0.3187, 0.0033], ["S", "4c", 0.1313, 0.7461, 0.2686], ["S", "4c", 0.2446, 0.0727, 0.9908], ["S", "4c", 0.2431, 0.5697, 0.5092]], "relaxed_in": "r²SCAN", "starting_structure": "a guess, made by putting other elements into another crystal's structure, and relaxing or resizing it with learned potentials"}, "ground_state": {"method": "r²SCAN", "program": "dft", "energy_above_hull_meV_per_atom": 0, "magnetic_order": "none"}, "notes_on_the_results": {"notes": ["By Löwdin's projections, Sn1's valence shell holds 1.17 s and 1.91 p electrons, of which the p orbital along the axis of Vzz holds 0.68 electrons, and the two across it 0.61 each on average; Sn2's valence shell holds 1.15 s and 1.95 p electrons, of which the p orbital along the axis of Vzz holds 0.61 electrons, and the two across it 0.67 each on average. These counts move charge from anions to cations, so they compare only between sites with like neighbours, and to about 0.03 electron. In our tests an imbalance of under 0.2 electron followed the gradient poorly. In a few test crystals an s electron was worth about +3.6 mm/s of shift, and a p electron −0.4.", "The remaining notes are on the crystal's structure and ground state.", "Learned potentials relaxed some other structures of this formula and put them higher, and DFT didn't calculate them, so one may still be lower."]}, "run_times": {"this_property": ["r²SCAN single point with electric field gradients (64 atoms, 36 k-points): 69 s on 16 vCPUs (Intel Xeon).", "r²SCAN single point (64 atoms, 36 k-points): 86 s on 16 vCPUs (AMD EPYC).", "Together these used 41 vCPU-minutes."]}}